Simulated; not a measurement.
{"series": "Crystals of Nb and Si", "what_changes": "the composition, and with it the structure", "about": "These values are gathered from the members' own records, and the series may have further members that aren't given here. A pair of members is compared in the methods that have both. The methods disagree on it if two put it in opposite orders, each by more than any stated margin, and it's otherwise too close to tell if one is within that margin. Signs are counted likewise. A percentage is null where the mean size is within the margin. Agreement between methods doesn't show that they're right.", "quantities": [{"quantity": "the static energy of formation from the elements, in eV an atom", "methods_and_checks": ["Plane-wave PAW DFT, with no Hubbard U or spin–orbit coupling. rev-vdW-DF2 made the structures, and the other functionals are single points on those. Each energy had a search for lower electronic states, and is extrapolated to no smearing. optB88-vdW is close kin to rev-vdW-DF2, so their agreement shows little, and RPBE has no dispersion, which leaves layered and molecular crystals strained or unbound. Against 26 measured enthalpies of formation of silicides and aluminides, the mean absolute error was 0.032 eV an atom (5.9% of the mean size) in rev-vdW-DF2, 0.046 (8.6%) in r²SCAN+rVV10, 0.049 (9.1%) in optB88-vdW and 0.026 (4.8%) in RPBE. In rev-vdW-DF2, 226 differences between them of over 0.1 eV an atom (0.29 on average) were 15% off, and 100% had the right sign. So rev-vdW-DF2 met our pass mark (0.07 eV an atom and 15%, with differences under 50% off and 85% right in sign). Other solids weren't checked."], "members": [{"member": "Nb3Si in P4_2/n (86)", "rev-vdW-DF2": -0.419, "r²SCAN+rVV10": -0.488, "optB88-vdW": -0.38, "RPBE": -0.443}, {"member": "Nb5Si3 in I4/mcm (140)", "rev-vdW-DF2": -0.654, "r²SCAN+rVV10": -0.751, "optB88-vdW": -0.591, "RPBE": -0.677}, {"member": "Nb3Si2 in P4/mbm (127)", "rev-vdW-DF2": -0.625, "r²SCAN+rVV10": -0.72, "optB88-vdW": -0.559, "RPBE": -0.645}, {"member": "NbSi2 in P6_422 (181)", "rev-vdW-DF2": -0.519, "r²SCAN+rVV10": -0.56, "optB88-vdW": -0.409, "RPBE": -0.53}], "agreement": {"margin": 0.01, "all methods": {"on_each_member's_sign": {"agree": 4, "disagree": 0}, "on_each_pair's_order": {"agree": 6, "disagree": 0}}, "r²SCAN+rVV10 against rev-vdW-DF2": {"on_each_member's_sign": {"agree": 4, "disagree": 0}, "on_each_pair's_order": {"agree": 6, "disagree": 0}, "mean_difference": -0.0755, "mean_absolute_difference_as_percent_of_the_mean_size": 13.6, "mean_absolute_difference_in_changes_between_members_as_percent_of_their_mean_size": 23.9}, "optB88-vdW against rev-vdW-DF2": {"on_each_member's_sign": {"agree": 4, "disagree": 0}, "on_each_pair's_order": {"agree": 6, "disagree": 0}, "mean_difference": 0.0695, "mean_absolute_difference_as_percent_of_the_mean_size": 12.5, "mean_absolute_difference_in_changes_between_members_as_percent_of_their_mean_size": 26.6}, "RPBE against rev-vdW-DF2": {"on_each_member's_sign": {"agree": 4, "disagree": 0}, "on_each_pair's_order": {"agree": 6, "disagree": 0}, "mean_difference": -0.0195, "mean_absolute_difference_as_percent_of_the_mean_size": 3.5, "mean_absolute_difference_in_changes_between_members_as_percent_of_their_mean_size": 5.2}}}]}